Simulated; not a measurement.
{"conductor": "HfSi2 (C49)", "space_group": "Cmcm (63)", "shape": "a free-standing wire along [100]", "atoms_in_the_bare_cut's_repeat": "Hf5Si10", "nominal_diameter_nm_at_r²SCAN's_lattice": 0.92, "series": ["The wires of HfSi2 (C49) along [100]", "Conductors' bare wires of about 0.8 nm in diameter"], "about": "The ballistic conductance counts the channels that are open along the current, with the atoms at rest. It's the most that this perfect periodic structure could pass, with ideal contacts, and isn't a resistivity: a real line conducts far less once it's longer than a mean free path, and roughness can scatter its surface's states most.", "method": "Plane-wave PAW DFT in VASP, in r²SCAN, PBEsol and RPBE, at 450 eV, with the datasets Si and Hf_pv, about 11 Å of vacuum and no dipole correction. The structure is r²SCAN's, and in PBEsol and RPBE it's scaled evenly to that method's own bulk volume, without being relaxed again. The self-consistent run, which gives the work function, has a Gaussian smearing of 0.06 eV, and k-points that span 60 Å or more. In its fixed potential we took the bands and their slopes at 48 k-points in r²SCAN, on a mesh that is 3 times as fine near the Fermi level. Our own script then continued each level linearly across its cell of that mesh, found the chemical potential at 300 K, and averaged the number of open channels over the electrons' energies. The bulk's values are calculated likewise, along the same direction. The nominal diameter and cross-section are those of a cylinder that holds the conductor's atoms at the bulk's mean volume for an atom. The excess energy is at 0 K, over as much of the bulk crystal as its atoms make. 1 fΩ m² is 10⁻¹⁵ Ω m², and one quantum is 77.5 µS.", "structure_found_by": "Of the round cuts of about this diameter through the crystal, we took the one that breaks the fewest bonds for its girth and keeps near the formula, by a count of bonds and not by DFT. It keeps r²SCAN's bulk lattice along its axis, in the shortest repeat. PBEsol relaxed all its atoms, both as cut and from a shaken start with no symmetry. The shaken one ended no lower, to within 6 meV, so r²SCAN then relaxed the other. Longer repeats and other packings weren't searched, so it needn't be the lowest form, and a real wire might reconstruct or break up. r²SCAN's relaxation has 0.1 eV of smearing, and k-points that span 80 Å or more. With those it also tried a start with parallel moments and one with mixed signs. The cell is 0.008 eV lower with moments, so it was relaxed again with them, and the other methods start from those. Each method's final run also started from larger moments, whose state is taken, with no further relaxation, if it's over 3 meV lower. r²SCAN was also searched again with its final run's settings, from parallel and mixed moments, and the lowest settled state is taken if it's over 3 meV lower, in that method alone and with no further relaxation. Another magnetic order may be lower still.", "tests": "Our sums gave free electrons' exact conductance within 1% in one, two and three dimensions, but they can miscount at a node or a small gap, usually upwards, unless the mesh there is very fine. Several metals' bulk conductances are within about 1% of those that a second code, our DFT code, gave by another method, and CoSi's and CuAl2's within 3%. A finer mesh moved most tested bulks' by at most about 1%. In six wires, of Cu, Ru, Mo, NiAl, CoSi and NbAs, a cutoff of 600 eV, 5 Å more vacuum or denser k-points in the self-consistent run moved r²SCAN's conductance by at most 1.3%, its excess energy by 0.2% and its work function by 0.09 eV (2%). Two other settings matter more. ", "lab_check": "The conductance hasn't been checked against measurements. The work functions missed our check, on 24 clean faces of ten elements, in films of 1.5 nm or more, against Derry, Kern and Worth's recommended values (as arXiv:1902.07811 quotes them). On average r²SCAN's were 0.28 eV (5.9%) off, PBEsol's 0.20 eV (4.2%) and RPBE's 0.41 eV (8.7%), mostly too low, where our mark was 5%. Their changes between faces were 38 to 43% off, against a mark of 35%, though about 89% had the right sign.", "doubts": ["Some of these results are doubtful; see the notes after them."], "results": {"r²SCAN": {"ballistic_conductance_along": {"[100]": {"in_quanta_of_2e2_over_h": 2.02, "per_area_of_the_cross_section_per_fOhm_m2": 0.237, "the_bulk's_per_fOhm_m2": 0.365, "over_the_bulk's": 0.647, "quanta_with_the_chemical_potential_shifted_by_eV": {"-0.2": 3.35, "-0.1": 2.25, "+0.1": 2.87, "+0.2": 3.54}, "percent_in_the_up_spin": 46, "conductivity_over_the_bulk's_if_all_states_had_one_lifetime": 0.388}}, "density_of_states_at_the_chemical_potential_per_eV_and_atom_of_the_conductor": 0.328, "the_bulk's_density_of_states": 0.216, "work_function_eV": 3.94, "excess_energy_eV_per_atom": 0.827, "excess_energy_per_nominal_surface_J_m2": 1.88, "moments_in_the_atoms'_spheres_muB": {"least": -0.01, "most": 0.16, "sum": 0.48}}, "PBEsol": {"lengths_scaled_by": 0.9942, "ballistic_conductance_along": {"[100]": {"in_quanta_of_2e2_over_h": 3.14, "per_area_of_the_cross_section_per_fOhm_m2": 0.371, "the_bulk's_per_fOhm_m2": 0.375, "over_the_bulk's": 0.989, "quanta_with_the_chemical_potential_shifted_by_eV": {"-0.2": 4.48, "-0.1": 2.85, "+0.1": 3.03, "+0.2": 2.75}, "percent_in_the_up_spin": 53, "conductivity_over_the_bulk's_if_all_states_had_one_lifetime": 0.503}}, "density_of_states_at_the_chemical_potential_per_eV_and_atom_of_the_conductor": 0.55, "the_bulk's_density_of_states": 0.227, "work_function_eV": 3.99, "excess_energy_eV_per_atom": 0.88, "excess_energy_per_nominal_surface_J_m2": 2.03, "moments_in_the_atoms'_spheres_muB": {"least": 0.0, "most": 0.11, "sum": 0.35}}, "RPBE": {"lengths_scaled_by": 1.0101, "ballistic_conductance_along": {"[100]": {"in_quanta_of_2e2_over_h": 2.81, "per_area_of_the_cross_section_per_fOhm_m2": 0.321, "the_bulk's_per_fOhm_m2": 0.379, "over_the_bulk's": 0.847, "quanta_with_the_chemical_potential_shifted_by_eV": {"-0.2": 3.93, "-0.1": 2.33, "+0.1": 2.94, "+0.2": 3.31}, "percent_in_the_up_spin": 51, "conductivity_over_the_bulk's_if_all_states_had_one_lifetime": 0.44}}, "density_of_states_at_the_chemical_potential_per_eV_and_atom_of_the_conductor": 0.492, "the_bulk's_density_of_states": 0.244, "work_function_eV": 3.83, "excess_energy_eV_per_atom": 0.718, "excess_energy_per_nominal_surface_J_m2": 1.6, "moments_in_the_atoms'_spheres_muB": {"least": 0.0, "most": 0.12, "sum": 0.37}}, "PBEsol+SOC": {"no_result": "It's magnetic in PBEsol, and we added spin–orbit coupling only where there are no moments."}}, "agreement_on_the_conductance_per_area": {"[100]": {"range_across_methods_as_percent_of_their_mean": 43, "it_is": "within 3% of the bulk's in at least one method"}}, "inside_the_wire": {"about": "In r²SCAN. The shares of the conductance along [100] weigh each state by its projections on the atoms' spheres, which favour d orbitals.", "a_bond_joins_atoms_of_the_ideal_cut_within_A": 3.23, "percent_of_the_bulk's_bonds_lost": 26, "mean_change_in_a_bond's_length_percent": -1.9, "widest_distance_across_between_nuclei_A": 7.9, "percent_of_atoms_that_lost_a_bond": 73, "percent_of_the_conductance_on_those": 85}, "structure_in_r²SCAN": {"repeat_A": [[3.6583, 0.0, 0.0]], "currents'_directions": {"[100]": [1.0, 0.0, 0.0]}, "atoms_A": [["Hf", 0.0, 4.925, 8.744], ["Si", 1.829, 3.078, 8.123], ["Si", 1.829, 4.925, 6.304], ["Si", 1.829, 6.772, 8.123], ["Si", 1.829, 4.925, 11.001], ["Si", 0.0, 3.18, 10.956], ["Hf", 0.0, 3.035, 6.118], ["Si", 0.0, 6.67, 10.956], ["Hf", 0.0, 1.251, 8.643], ["Hf", 0.0, 6.816, 6.118], ["Si", 1.829, 1.151, 6.642], ["Hf", 0.0, 8.599, 8.643], ["Si", 1.829, 1.742, 10.472], ["Si", 1.829, 8.699, 6.642], ["Si", 1.829, 8.107, 10.472]], "their_moments_muB": [0.08, 0.0, -0.01, 0.0, 0.01, 0.0, 0.15, 0.0, 0.04, 0.15, 0.0, 0.04, 0.0, 0.0, 0.0]}, "notes_on_the_results": {"doubts": ["An atom moved by 0.6 Å from the ideal cut, so this has partly rebuilt itself, and may no longer have the named faces or the crystal's packing.", "It has moments in r²SCAN, unlike the bulk in these runs. r²SCAN tends to overestimate a metal's moments, so they may be too large or spurious.", "Its moments gain only 8 meV, on few k-points, and weren't checked on denser ones, which removed some such gains in other wires."]}, "run_times": ["r²SCAN relaxation of a bulk crystal, in VASP, 2 runs (6 atoms): 126 to 372 s each on 16 vCPUs (AMD EPYC, Intel Xeon).", "r²SCAN bands of a bulk crystal, in VASP (6 atoms): 3,902 s on 32 vCPUs (Intel Xeon).", "PBEsol relaxation of a bulk crystal, in VASP, 2 runs (6 atoms): 68 to 197 s each on 16 vCPUs (Intel Xeon).", "PBEsol bands of a bulk crystal, in VASP (6 atoms): 1,772 s on 32 vCPUs (Intel Xeon).", "RPBE relaxation of a bulk crystal, in VASP, 2 runs (6 atoms): 61 to 312 s each on 16 vCPUs (AMD EPYC).", "RPBE bands of a bulk crystal, in VASP (6 atoms): 1,816 s on 32 vCPUs (AMD EPYC).", "PBEsol bands with spin–orbit coupling of a bulk crystal, in VASP (6 atoms): 18,335 s on 32 vCPUs (AMD EPYC).", "PBEsol relaxation of a wire, in VASP, 2 runs (15 atoms): 282 to 367 s each on 32 vCPUs (AMD EPYC).", "r²SCAN relaxation of a wire, in VASP, 2 runs (15 atoms): 324 to 391 s each on 32 vCPUs (AMD EPYC).", "r²SCAN single point of a wire, in VASP, 5 runs (15 atoms): 242 to 520 s each on 32 vCPUs (AMD EPYC).", "r²SCAN relaxation of a wire, in VASP, which ended unfinished (15 atoms): 1,135 s on 32 vCPUs (AMD EPYC).", "r²SCAN bands of a wire, in VASP (15 atoms): 1,230 s on 32 vCPUs (AMD EPYC).", "r²SCAN single point of a bulk crystal, in VASP (6 atoms): 751 s on 16 vCPUs (Intel Xeon).", "PBEsol bands of a wire, in VASP (15 atoms): 660 s on 32 vCPUs (AMD EPYC).", "PBEsol single point of a wire, in VASP (15 atoms): 193 s on 32 vCPUs (AMD EPYC).", "PBEsol single point of a bulk crystal, in VASP (6 atoms): 313 s on 16 vCPUs (AMD EPYC).", "RPBE bands of a wire, in VASP (15 atoms): 682 s on 32 vCPUs (AMD EPYC).", "RPBE single point of a wire, in VASP (15 atoms): 204 s on 32 vCPUs (AMD EPYC).", "RPBE single point of a bulk crystal, in VASP (6 atoms): 207 s on 16 vCPUs (AMD EPYC)."]}